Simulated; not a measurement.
{"formula": "Ag3GaBr2F6", "space_group": "C2/m", "property": "electric field gradients and quadrupole couplings", "method": {"name": "r²SCAN", "program": "dft", "known_error": "In our tests on 74 crystals, none a known magnet or with a U, 83 quadrupole couplings lay typically 10% from the measured ones, but small ones can be far off, and in four salts with nearly degenerate d orbitals Fe's Mössbauer splittings were mostly 1.6 to 3 times too large."}, "notes": ["The gradients are for atoms at rest. Vzz is the tensor's principal value of largest size. A coupling is the size of eQVzz/h, for the isotope's tabulated quadrupole moment Q (Stone, IAEA, INDC(NDS)-0833, 2021). A site's number counts its element's sites in the structure's order.", "The gradients are those of the magnetic state, whose order, uneven filling of the orbitals or slight distortion can give a site a gradient or an asymmetry that the structure's symmetry forbids. Where it makes a site's atoms differ, the largest is given. An NQR line leaves out the hyperfine field of that order, which would split it.", "The remaining notes are on the crystal's structure and ground state.", "Without a U, r²SCAN can turn an insulating oxide or halide with moments into a metal.", "r²SCAN can give a metal moments that are too large, or that the real one lacks, and can choose the wrong order."], "structure": {"cell": {"a": 12.205, "b": 6.147, "c": 5.25, "beta": 93.12}, "sites": [["Ag", "2a", 0, 0, 0], ["Ag", "4f", 0.25, 0.25, 0.5], ["Ga", "2d", 0, 0.5, 0.5], ["Br", "4i", 0.1964, 0, 0.8661], ["F", "4i", 0.3704, 0, 0.2954], ["F", "8j", 0.0656, 0.2741, 0.3027]], "relaxed_in": "r²SCAN", "starting_structure": "a calculated one from the Alexandria database"}, "values": {"sites": {"Ag1": {"Vzz_1e21_V_per_m2": 12.5, "asymmetry": 0.12}, "Ag2": {"Vzz_1e21_V_per_m2": 7.15, "asymmetry": 0.59}, "Ga": {"Vzz_1e21_V_per_m2": -3.78, "asymmetry": 0.44, "isotope": "69Ga", "quadrupole_coupling_size_MHz": 15.6, "highest_NQR_line_MHz": 8.06}, "Br": {"Vzz_1e21_V_per_m2": 28.8, "asymmetry": 0.55, "Vzz_axis": "at 30° to its shortest bond (to Ag)", "isotope": "79Br", "quadrupole_coupling_size_MHz": 215, "highest_NQR_line_MHz": 113}, "F1": {"Vzz_1e21_V_per_m2": 7.63, "asymmetry": 0.27}, "F2": {"Vzz_1e21_V_per_m2": -9.0, "asymmetry": 0.78}}}, "ground_state": {"method": "r²SCAN", "program": "dft", "energy_above_hull_meV_per_atom": 54, "magnetic_order": "antiferromagnetic"}, "notes_on_the_results": {"notes": ["By Löwdin's projections, Br's p orbital along the axis of Vzz holds 1.62 electrons, and the two across it 1.80 each on average. These counts move charge from anions to cations, so they compare only between sites with like neighbours, and to about 0.03 electron. In our tests an imbalance of under 0.2 electron followed the gradient poorly.", "At Ag1, Ag2, Ga, F1 and F2, a coarser mesh of k-points may change the gradient by up to a quarter, or by 0.04 × 10²¹ V/m² where it is small."]}, "run_times": {"this_property": ["r²SCAN single point with electric field gradients, 2 runs (24 atoms, spin-polarised): 2.6 min (224 k-points) and 12 min (504 k-points) on 16 vCPUs.", "r²SCAN single point (24 atoms, 224 k-points, spin-polarised): 5.8 min on 16 vCPUs (Intel Xeon).", "Together these used 5.5 vCPU-hours."]}}